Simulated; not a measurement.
{"formula": "Ac2UAs2N2", "space_group": "C2/m", "property": "relaxed structure and formation energy", "method": {"name": "r²SCAN", "program": "dft", "known_error": "On compounds of Pa to Cm in our tests, with or without rVV10, it missed over 50 measured formation enthalpies by 0.07 to 0.08 eV per atom and 147 volumes by 2.2% on average."}, "notes": ["A learned potential took the relaxation's first steps, and DFT finished it. No distortion of lower symmetry was looked for, except any that an order of spins or orbitals brings, so the crystal may be unstable against one.", "The values with spin–orbit coupling rest on a further run, with no atom moved. All the others leave it out. With Pa to Cm we haven't tested the coupling's effect on the formation energy against measurement, and it can differ much between functionals and between programs.", "The hull is built from a list of measured and predicted phases of these elements, in the same method. Most of those were relaxed by a learned potential and then loosely by DFT, which in a few left the potential's cell as it was.", "In our tests the cohesive energies of Th to Cm missed by up to 1 eV per atom.", "Our list of phases has no other structure of this formula, so none was compared.", "In our tests against measurement, r²SCAN bound U₂N₃ too strongly, by 0.12 to 0.15 eV per atom, though it had UN's formation energy right.", "Actinium and uranium have no stable isotopes, so this crystal is radioactive."], "values": {"formation_energy_eV_per_atom": -1.674, "energy_above_hull_meV_per_atom": 12, "cohesive_energy_eV_per_atom": 5.65, "band_gap_eV": 0.8, "gap_is_direct": false, "least_direct_gap_eV": 0.97, "density_g_per_cm3": 8.87, "volume_Å3_per_atom": 23.27, "magnetic_order": "none", "formation_energy_with_spin_orbit_eV_per_atom": -1.688, "band_gap_with_spin_orbit_eV": 0.72, "least_direct_gap_with_spin_orbit_eV": 0.72, "dimensions_of_bonding": 3, "is_polar": false, "nearest_neighbours_Å": {"U–N": 1.91, "Ac–N": 2.63, "U–As": 2.92}, "neighbours": {"Ac": "3 N (2 at 2.63 and 1 at 2.70 Å), 5 As (1 at 3.26, 2 at 3.36 and 2 at 3.53 Å), 3 U (1 at 3.78 and 2 at 3.89 Å) and 5 Ac (1 at 4.06, 2 at 4.17 and 2 at 4.20 Å)", "U": "2 N at 1.91 Å (180° apart) and 4 As at 2.92 Å [UN₂As₄ octahedron, uneven bonds]", "As": "2 U at 2.92 Å (92° apart) and 5 Ac (1 at 3.26, 2 at 3.36 and 2 at 3.53 Å)", "N": "1 U at 1.91 Å and 3 Ac (2 at 2.63 and 1 at 2.70 Å)"}, "lowest_mixture_of_other_formulas": [{"formula": "AcAs", "space_group": "Fm-3m", "share_of_atoms": 0.571, "formation_energy_eV_per_atom": -1.782, "structure_is_by_analogy": true}, {"formula": "UN2", "space_group": "Fm-3m", "share_of_atoms": 0.429, "formation_energy_eV_per_atom": -1.558, "structure_is_from": "the Materials Project"}], "energy_above_that_mixture_meV_per_atom": 12}, "structure": {"cell": {"a": 12.183, "b": 4.202, "c": 7.384, "beta": 120.47}, "sites": [["Ac", "4i", 0.1883, 0, 0.7208], ["U", "2a", 0, 0, 0], ["As", "4i", 0.4465, 0, 0.6911], ["N", "4i", 0.1752, 0, 0.0753]], "relaxed_in": "r²SCAN", "before_relaxation": {"source": "a calculated one from the Alexandria database", "space_group": "C2/m", "cell": {"a": 12.254, "b": 4.214, "c": 7.343, "beta": 120.33}, "sites": [["Ac", "4i", 0.1895, 0, 0.7225], ["U", "2a", 0, 0, 0], ["As", "4i", 0.4474, 0, 0.691], ["N", "4i", 0.177, 0, 0.0777]]}}, "notes_on_the_results": {"notes": ["Through its 5 As and 3 N, Ac shares faces with 3 Ac and 1 U, edges with 6 Ac and 3 U, and corners with 4 Ac and 4 U. Through its 4 As and 2 N, U shares faces with 2 Ac, edges with 6 Ac and 2 U, and corners with 8 Ac.", "The formation energy is relative to fcc Ac, α-U, black As (not its usual form) and N₂ molecules.", "No moments survive from a start with parallel spins.", "The band gap is indirect, from a point near k = (1, 0.36, 0) to the zone-boundary point k = (0, 0, 0.5). The least direct gap lies at a point near k = (1, 0.33, 0). Here k is in the reciprocal axes of the conventional cell.", "At its size, the gap in r²SCAN is typically 20 to 40% too narrow, by our tests, and can be under half the real one."]}, "run_times": {"relaxation_and_ground_state": ["The learned potential PET-OMat, first guess at the structure, which DFT may not use (7 atoms): 7 s on 4 vCPUs (Intel Xeon).", "r²SCAN single point, 4 runs (7 atoms): from 9 s (72 k-points) to 38 s (72 k-points, spin-polarised) on 4 vCPUs, summing to 79 s.", "r²SCAN relaxation (7 atoms, 120 k-points, 8 steps): 59 s on 4 vCPUs (AMD EPYC).", "r²SCAN single point with band energies (7 atoms, 144 k-points, bands at 233 k-points): 13 s on 16 vCPUs (Intel Xeon).", "r²SCAN single point with band energies (7 atoms, 144 k-points, bands at 34 k-points): 29 s on 4 vCPUs (Intel Xeon).", "r²SCAN+SOC single point with band energies (7 atoms, 72 k-points, bands at 14 k-points): 29 s on 16 vCPUs (Intel Xeon).", "Together these used 23 vCPU-minutes."]}}